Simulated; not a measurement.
{"formula": "Ba3ScAs3", "space_group": "P2_1/c", "property": "refractive index and optical absorption", "method": {"name": "r²SCAN+rVV10 by independent particles, moved to HSE06's gap, without excitons, local fields, phonons or spin–orbit coupling", "program": "dft", "known_error": "In our tests on 54 crystals with direct gaps over 1.2 eV, it missed the refractive index measured below the gap by 3% on average, while Abbe numbers were about a quarter too high, and absorption near the edge was often only half the measured."}, "notes": ["The onsets share the error of HSE06's gap. In our tests on 150 semiconductors to which it gave 1 to 4 eV, HSE06 missed the measured gap by 0.3 eV on average, and was up to about 1 eV too narrow in ionic ones.", "Coordinates of k are in the reciprocal axes of the conventional cell.", "The remaining notes are on the crystal's structure and ground state.", "The gap in r²SCAN+rVV10 is typically 20 to 30% too narrow, by our tests."], "caution": "Some of these results are doubtful; see the notes after them.", "values": {"refractive_index_at_long_wavelengths": 2.73, "electronic_permittivity": 7.47, "refractive_index_at_589_nm": 3.51, "refractive_index_at_589_nm_by_polarisation": {"at 41° from a": 3.27, "along b": 3.52, "at 48° from c": 3.74}, "birefringence_at_long_wavelengths": 0.101, "birefringence_at_589_nm": 0.466, "abbe_number": null, "onset_of_direct_absorption_at_1_per_μm_eV": 1.97, "onset_above_band_gap_eV": 0.03, "onset_of_direct_absorption_at_10_per_μm_eV": 2.09, "direct_absorption_at_589_nm_per_μm": 11, "efficiency_of_an_ideal_solar_cell_0.5_μm_thick_by_direct_absorption_percent": 22.9}, "structure": {"cell": {"a": 9.289, "b": 8.107, "c": 13.012, "beta": 97}, "sites": [["Ba", "4e", 0.085, 0.1635, 0.1283], ["Ba", "4e", 0.312, 0.7312, 0.7869], ["Ba", "4e", 0.399, 0.2321, 0.9206], ["Sc", "4e", 0.1688, 0.5851, 0.0478], ["As", "4e", 0.08, 0.0628, 0.3701], ["As", "4e", 0.2566, 0.6159, 0.5127], ["As", "4e", 0.3755, 0.0763, 0.6591]], "relaxed_in": "r²SCAN+rVV10", "starting_structure": "a calculated one from the Alexandria database"}, "ground_state": {"method": "r²SCAN+rVV10", "program": "dft", "energy_above_hull_meV_per_atom": 0, "magnetic_order": "none"}, "notes_on_the_results": {"notes": ["Every transition is moved up by 0.38 eV, which makes the least direct gap 1.97 eV, as in HSE06. The band gap in HSE06 is 1.94 eV, and without phonons nothing is absorbed between the two.", "The transition across r²SCAN+rVV10's least direct gap, at a point near k = (0.21, 0.44, 0.04), is weak: its Kane energy 2|p|²/m is 0.31 eV, as a mean over polarisations. Several states lie at each end, and the Kane energy is summed over those at one end. The first transition at that point whose mean Kane energy is 1 eV or more lies 0.70 eV higher.", "The polarisations' onsets lie close together: their spread, from where one reaches 1 per μm to where all do, is 0.05 eV.", "Up to 9 eV, the mean ε₂, smoothed by 0.1 eV, has a peak of 8.8 at 4.3 eV.", "Light of 589 nm lies above the direct gap, so the index there is the real part of a complex one, which we haven't tested and which can change fast with the wavelength. The mean index rises by 0.1291 from 656 to 486 nm, for an Abbe number of 19.3, which doesn't count, since the crystal absorbs at or near those wavelengths.", "Sunlight (AM1.5G) offers 16.0 mA/cm² above the band gap of 1.94 eV, of which a film 500 nm thick on a mirror, with no reflection at its front, absorbs 15.2. With only the radiative loss of a perfect absorber with that gap, a film's efficiency would be 22.9%."]}, "run_times": {"this_property": ["HSE06 single point with band energies (28 atoms, 8 k-points, bands at 7 k-points): 49 s on 32 vCPUs (AMD EPYC).", "r²SCAN+rVV10 single point with independent-particle optics (28 atoms, 18 k-points, 417 bands, k·p interpolation between the k-points): 76 s on 16 vCPUs (AMD EPYC).", "r²SCAN+rVV10 single point with independent-particle optics (28 atoms, 18 k-points, 1 k-point for the optics, 136 empty bands): 51 s on 16 vCPUs (AMD EPYC).", "Together these used 60 vCPU-minutes."]}}